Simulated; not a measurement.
{"formula": "CuPdCl6", "space_group": "C2/m", "property": "relaxed structure and formation energy", "method": {"name": "r²SCAN+rVV10", "program": "dft", "known_error": "On layered crystals in our tests, it missed measured formation enthalpies by 0.08 eV per atom and volumes by 1.9% on average. Its competing phases and elements may have used any of our builds. Put on one zero, their energies agreed within 0.13 meV per atom in nine of ten, but about one magnetic run in fifty ended in another state."}, "notes": ["A learned potential took the relaxation's first steps, and DFT finished it. No distortion of lower symmetry was looked for, except any that an order of spins or orbitals brings, so the crystal may be unstable against one.", "The hull is built from a list of measured and predicted phases of these elements, in the same method. Most of those were relaxed by a learned potential and then loosely by DFT, which in a few left the potential's cell as it was.", "In our tests the cohesive energies of 22 transition metals missed by 0.4 eV per atom on average, and a compound carries its elements' errors in proportion.", "A label such as Cl1 counts that element's sites, in the structure's order.", "The formation energy is relative to fcc Cu, fcc Pd (ferromagnetic in r²SCAN+rVV10, unlike the real metal; the moments lower that metal by about 10 meV per Pd atom) and Cl₂ molecules.", "Our list of phases has no other structure of this formula, so none was compared.", "r²SCAN binds monovalent Cu in halides too weakly against divalent Cu and the metal, by 0.3 to 0.5 eV for each Cu atom in our tests against measurement. So it makes the real CuCl, CuBr and CuI unstable, and halides with less Cu too stable.", "Its gap is called direct or indirect in the zone of the magnetic cell, which is twice as large as the crystal's primitive cell and folds its bands.", "Without a U, the gap in r²SCAN+rVV10 of a compound with moments on an open d shell can be several times too narrow.", "r²SCAN+rVV10 can choose the wrong magnetic order, or give one to a crystal that really has none."], "values": {"formation_energy_eV_per_atom": -0.641, "energy_above_hull_meV_per_atom": 17, "cohesive_energy_eV_per_atom": 2.7, "band_gap_eV": 0.29, "gap_is_direct": false, "least_direct_gap_eV": 0.31, "density_g_per_cm3": 3.7, "volume_Å3_per_atom": 21.47, "magnetic_order": "antiferromagnetic", "kind_of_order_is_decided_in_this_method": true, "net_moment_μB_per_formula_unit": 0.0, "dimensions_of_bonding": 2, "is_polar": false, "nearest_neighbours_Å": {"Cu–Cl": 2.29, "Pd–Cl": 2.33}, "neighbours": {"Cu": "6 Cl (4 at 2.29 and 2 at 2.68 Å) [CuCl₆ octahedron, uneven bonds, angles 86 to 94°]", "Pd": "6 Cl (4 at 2.33 and 2 at 2.34 Å) [PdCl₆ octahedron, angles 85 to 95°]", "Cl1": "1 Pd at 2.34 Å and 1 Cu at 2.68 Å (Pd–Cl–Cu 180°)", "Cl2": "1 Cu at 2.29 Å and 1 Pd at 2.33 Å (Cu–Cl–Pd 94°)"}, "shortest_distances_of_other_pairs_Å": {"Cu–Pd": 3.4}, "lowest_mixture_of_other_formulas": [{"formula": "PdCl3", "space_group": "C2/c", "share_of_atoms": 0.5, "formation_energy_eV_per_atom": -0.661, "structure_is_by_analogy": true}, {"formula": "CuCl2", "space_group": "C2/m", "share_of_atoms": 0.375, "formation_energy_eV_per_atom": -0.804, "structure_is_from": "the Materials Project"}, {"formula": "Cl2", "space_group": "Cmce", "share_of_atoms": 0.125, "formation_energy_eV_per_atom": -0.207, "structure_is_from": "the Materials Project"}], "energy_above_that_mixture_meV_per_atom": 17}, "structure": {"cell": {"a": 6.062, "b": 10.073, "c": 6.059, "beta": 111.82}, "sites": [["Cu", "2a", 0, 0, 0], ["Pd", "2d", 0, 0.5, 0.5], ["Cl", "4i", 0.2676, 0, 0.7332], ["Cl", "8j", 0.2457, 0.156, 0.2461]], "relaxed_in": "r²SCAN+rVV10", "before_relaxation": {"source": "a calculated one from the Alexandria database", "space_group": "C2/m", "cell": {"a": 6.312, "b": 10.992, "c": 6.309, "beta": 113.96}, "sites": [["Cu", "2a", 0, 0, 0], ["Pd", "2d", 0, 0.5, 0.5], ["Cl", "4i", 0.2777, 0, 0.7227], ["Cl", "8j", 0.2459, 0.1433, 0.2462]]}}, "notes_on_the_results": {"notes": ["Through its 6 Cl, Cu shares edges with 2 Pd, and corners with 2 Pd. Through its 6 Cl, Pd shares edges with 2 Cu, and corners with 2 Cu.", "The strongest bonds, judged by their lengths, form layers, and the shortest contact between those is Cl–Cl at 3.47 Å."]}, "run_times": {"relaxation_and_ground_state": ["The learned potential PET-MAD, first guess at the structure, which DFT may not use (8 atoms): 12 s on 4 vCPUs (AMD EPYC).", "r²SCAN+rVV10 single point, 4 runs (8 atoms): from 10 s (96 k-points, light settings) to 21 s (120 k-points, spin-polarised, light settings) on 4 vCPUs (Intel Xeon), summing to 67 s.", "r²SCAN+rVV10 single point, 15 runs (spin-polarised): from 7 s (16 atoms, 75 k-points, light settings) to 15 s (16 atoms, 80 k-points, light settings) on 16 vCPUs (Intel Xeon), summing to 2.3 min.", "r²SCAN+rVV10 relaxation, 3 runs (spin-polarised): from 10 s (8 atoms, 216 k-points, 2 steps) to 27 s (16 atoms, 108 k-points, 4 steps) on 16 vCPUs (Intel Xeon), summing to 53 s.", "r²SCAN+rVV10 single point with band energies, 3 runs (16 atoms, 108 k-points, spin-polarised): from 23 s (bands at 15 k-points) to 51 s (bands at 197 k-points) on 16 vCPUs (Intel Xeon), summing to 1.9 min.", "Together these used 86 vCPU-minutes."]}}